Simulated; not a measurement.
{"material": "amorphous Si₅₁La₄₉ oxynitride with 9% N", "family": "silicate, aluminate and oxynitride glasses", "design": {"Al": 0, "Mg": 0, "Sr": 0, "La": 49, "Y": 0, "Sc": 0, "Ta": 0, "Ti": 0, "nitrogen": 9}, "nominal_atomic_percent": {"Si": 19.03, "La": 18.29, "O": 57.04, "N": 5.64}, "method": "A learned potential (a NEP fitted to r²SCAN) cooled 16 melts of about 401 atoms from 3737 K at 7 K/ps in LAMMPS. Anions were kept from pairing in the melts, and any percentage of N in the name is of the anions. The densities and neighbours are the potential's, at 300 K, over the 16 that stayed amorphous. The mean coordination counts the anions around a cation, which lie within 3.2 Å of La and 2.1 Å of Si, or 0.1 Å more for nitrogen. The neighbours are counted in the same way. The rest are means over small cells, which the potential quenched faster. r²SCAN in the DFT code relaxed the atoms without spin, in a cell whose volume the potential had set, and HSE06 was run on the result. A gap lies between a cell's highest filled and lowest empty levels at Γ, so tail and defect states count. The formation energy is from the elements' crystals and O₂ and N₂ molecules, with no correction. The quench is many orders of magnitude faster than any real melt's, and the glass has no hydrogen or pores, so a deposited film may be denser or lighter. This composition may crystallise, unmix or lose nitrogen when it is really melted.", "check_against_measurements": {"summary": "This method's density was compared with 56 measurements on bulk silicate, aluminate and oxynitride glasses, of which 23 were new after the potential's last refit. It was 4% low on average and 11% low at worst, in the only glass with Ta, and a change between two glasses was off by 3.7% (root mean square). Only one glass had Ti, and every one with nitrogen also had Mg, Sr, Sc, Y or La. The number density is the same quantity over the known mean mass, so it has the same errors. No deposited film was compared, and nor was any gap, formation energy or coordination number.", "properties": {"density": {"bar": "met", "least_change_taken_as_resolved": "8%"}, "number density": {"bar": "met", "least_change_taken_as_resolved": "8%"}}}, "density_g_per_cm3": {"mean": 4.616, "standard_error": 0.009}, "atoms_per_nm3": {"mean": 68.35, "standard_error": 0.117}, "mean_coordination": {"mean": 5.657, "standard_error": 0.012}, "formation_energy_ev_per_atom": {"mean": -3.178, "standard_error": 0.007}, "r2scan_gap_ev": {"mean": 3.946, "standard_error": 0.053}, "hse06_gap_ev": {"mean": 5.087, "standard_error": 0.055}, "each_glass_density_g_per_cm3": [4.575, 4.69, 4.61, 4.674, 4.587, 4.605, 4.61, 4.604, 4.603, 4.593, 4.569, 4.603, 4.619, 4.688, 4.593, 4.635], "neighbours": {"La": {"O": {"number": 6.856, "distance_angstrom": 2.58}, "N": {"number": 0.521, "distance_angstrom": 2.704}}, "Si": {"O": {"number": 3.387, "distance_angstrom": 1.644}, "N": {"number": 0.615, "distance_angstrom": 1.705}}}, "small_cells": {"asked": 6, "relaxed": 6, "with_hse06": 6, "whose_relaxation_ended_early": 0, "with_crystalline_order": 0}, "run_times": ["a learned potential's quench at 7 K/ps in LAMMPS, 4 melts to a run, 4 runs (399 to 402 atoms): 3,752 to 3,775 s each on 4 vCPUs (AMD EPYC).", "a learned potential's quench of 6 small cells in LAMMPS (78 atoms): 240 s on 4 vCPUs (AMD EPYC).", "r²SCAN relaxation, 6 runs (78 to 80 atoms): 29 to 71 s each on 16 vCPUs (AMD EPYC, Intel Xeon).", "r²SCAN single point, 6 runs (78 to 80 atoms): 7 to 15 s each on 16 vCPUs (AMD EPYC, Intel Xeon).", "HSE06 single point, 6 runs (78 to 80 atoms): 15 to 25 s each on 16 vCPUs (AMD EPYC, Intel Xeon)."]}